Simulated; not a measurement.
{"formula": "Zr5PtZn4", "space_group": "P4/mmm", "property": "orbital make-up of the electronic states", "method": {"name": "r²SCAN, with Löwdin's projections of the states", "program": "our DFT code", "known_error": "In our tests on 61 crystals, our DFT code and VASP agreed within 0.05 eV on a centre and 1 point on a share nine times in ten, but another choice of orbitals often changes a share by 10 to 60% of itself, and typically moves a centre by 0.1 eV, or by 0.3 for an early metal's d and 0.7 for a metal's p."}, "notes": ["Our DFT code projects the states on free atoms' orbitals, made orthogonal by Löwdin's method, and our own script averages over energy, so counts and shares are approximate.", "A shell's centre is the mean energy of the middle 80% of its filled states, over all its element's atoms, and its marks are the means around their 10% and 90% points. Its count includes its share of the bonds, so a formally empty shell has one too.", "In our tests against measurement (in arXiv:1505.05245 and arXiv:2007.11150), r²SCAN put the d states of Zn and Cd 1.6 to 3.2 eV too high.", "Energies are from the Fermi level, and states are counted down to −12 eV, or −17 for Zr 4d and Zn 3d. A shell may have gaps between its marks, so its centre is a mean and needn't be a level. Weight in a distant band can pull a mark far out, and the centre too.", "Densities of states are of both spins, and are converged to about 5%, except beside narrow peaks and in dips. Those at the Fermi level are averaged over about 0.1 eV, so beside a steep edge they take in its tail.", "The rest of the states lies in shells that aren't named, such as most elements' outer s, or in no orbital, as between the atoms. Most metals' empty p shells aren't projected on, so their neighbours' counts and shares take in part of that weight.", "These states are calculated without spin–orbit coupling, which would split Pt 5d."], "structure": {"cell": {"a": 3.351, "c": 16.397}, "sites": [["Zr", "1a", 0, 0, 0], ["Zr", "2g", 0, 0, 0.2003], ["Zr", "2g", 0, 0, 0.4008], ["Pt", "1d", 0.5, 0.5, 0.5], ["Zn", "2h", 0.5, 0.5, 0.0999], ["Zn", "2h", 0.5, 0.5, 0.2988]], "relaxed_in": "r²SCAN", "starting_structure": "a calculated one from the Alexandria database"}, "values": {"filled_shells": {"Zr 4d": {"electrons_per_atom": 3.4, "centre_eV": -2.08, "lower_mark_eV": -5.3, "upper_mark_eV": -0.5}, "Pt 5d": {"electrons_per_atom": 8.9, "centre_eV": -4.19, "lower_mark_eV": -5.3, "upper_mark_eV": -2.4}, "Zn 3d": {"electrons_per_atom": 9.9, "centre_eV": -7.44, "lower_mark_eV": -7.6, "upper_mark_eV": -7.2}}, "states_at_the_fermi_level_per_eV_per_atom": 0.59, "mean_states_per_eV_per_atom_in_ranges_from_the_fermi_level": {"−1.5 to 0 eV": 0.7, "−0.3 to 0 eV": 0.43, "0 to 0.3 eV": 0.66, "0 to 1.5 eV": 0.85}, "shares_at_the_fermi_level_percent": {"Zr 4d": 76, "Pt 5d": 8, "Zn 3d": 1, "the rest": 15}, "states_at_the_fermi_level_per_eV_per_atom_of_its_element": {"Zr 4d": 0.9, "Pt 5d": 0.5, "Zn 3d": 0.01}}, "ground_state": {"method": "r²SCAN", "program": "our DFT code", "energy_above_hull_meV_per_atom": 49, "magnetic_order": "none"}, "notes_on_the_results": {"notes": ["Within 1.5 eV of the Fermi level the density of states, per eV and atom and averaged over about 0.1 eV, is highest (1.09) at +0.55 eV. Within 1.5 eV of the Fermi level it is lowest (0.37) at −0.25 eV."]}, "run_times": {"this_property": ["Our DFT code, r²SCAN single point with density of states (10 atoms, 363 k-points, 1,600-point k-mesh for the density of states): 19 s on 16 vCPUs (AMD EPYC)."]}}